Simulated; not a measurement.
{"step": "NiCp(NO)* → Ni(cyclo[CCHCHCHCH])(NO)* + H*", "abbreviations": {"Cp": "cyclopentadienyl, C5H5"}, "face": "Ni(111)", "about": "Part of a network of reactions for the thermal atomic layer deposition of Ni on itself. The slab was cut from the crystal at rev-vdW-DF2's lattice (a = 3.497 Å), and is 6.1 Å thick, with its lowest 50% of atoms held. It's a magnet in rev-vdW-DF2, with up to 0.7 μB on an atom, and the learned potentials that proposed its structures take no spin. In rev-vdW-DF2's tests of this slab with Cl, CO and an adatom, a finer k-mesh than the energies' moved an energy of adsorption by up to 0.01 eV (0.8%), a wider cell (where the site was the same) by 0.007 eV (0.4%), and more held layers by 0.01 eV (0.6%), where the percentages are of those energies' mean size. r²SCAN+rVV10 makes the clean slab a stronger magnet than rev-vdW-DF2 does (0.81 μB an atom against 0.65), and can stand apart on it: counted from CH₄ and H₂, it puts a C atom 0.48 eV higher, against at most 0.13 on the pure metals without spin.", "method": "Plane-wave PAW DFT in our DFT code. rev-vdW-DF2 made the structures and vibrations, from starts that learned potentials proposed, and r²SCAN+rVV10, optB88-vdW and RPBE are single points on those structures. optB88-vdW is close kin to rev-vdW-DF2, so their agreement shows little, and RPBE has no dispersion, so it binds large fragments too weakly. A star marks what is adsorbed. Each fragment is alone in its cell on a clean face, where a film that grows is crowded and rough. Energies are electronic, with no zero-point energy unless they say so. The slab is Ni64, with its lowest 32 atoms held, in a cell of 0.85 nm² by 22.5 Å, with a dipole correction. Its k-mesh is 2×2 shifted for structures and 3×3 shifted for energies, which are extrapolated from a Gaussian smearing of 0.2 eV. Each energy had a search for lower electronic states. rev-vdW-DF2's also tested for a magnet, and the other methods have spin only where it found one. Wavenumbers are with the slab held still, so by the reduced mass the stretch of a bond to one of its atoms is too low, by up to about half where that atom is much the lighter. Reactants and products are each at their lowest found, and apart, from runs that aren't among those timed here. For a metal complex that any cycle doses, a whole silane, H2, O2, O3 and N2O, that is only among the forms in which it lands from the gas. Free molecules and solids were relaxed in rev-vdW-DF2 too, in cells and meshes of their own, and each method has one cutoff for them and the slab. Atoms count as bonded within 1.22 times the sum of their covalent radii plus 0.1 Å, and hollows of different stacking aren't told apart.", "search": "The learned potential PET-MAD began 18 scans and 40 guesses with the bonds half made, and refined the lowest, which it also tried at 24 other places. Another learned potential climbed from 32 copies of the lowest tops. DFT tried 3 of the lowest paths, and a lower one may exist. Moves between sites and conformers are taken to be faster than the step. One calculator jumped between all these structures, which is the likely cause of any warning on its trajectory's energy.", "known_errors": ["Against 15 barriers of small molecules on Ru, Rh, Ir and NiAl, derived from measurements (three are those of functionals that match molecular beams, one of them RPBE), the mean absolute error was 0.41 eV (46% of the mean size) in rev-vdW-DF2, 0.50 (55%) in r²SCAN+rVV10, 0.35 (39%) in optB88-vdW and 0.16 (18%) in RPBE. On average rev-vdW-DF2 put the 7 from the gas 0.56 eV (77%) too low, the 5 splittings on the surface 0.29 eV (31%) too low and the 3 recombinations 0.28 eV (22%) too high. In rev-vdW-DF2, 29 differences between them of over 0.2 eV (0.87 on average) were 58% off, and 86% had the right sign. So rev-vdW-DF2 missed our pass mark (0.2 eV and 25%, with differences under 50% off and 85% right in sign). RPBE met it. Trends between faces are barely tested. No measured case had a halogen, a precursor or a large ligand, or was on Mo or a silicide.", "In all 26 whole reactions that were checked against tabulated enthalpies (of metal halides, carbonyls and RuO₄), all four methods put the way from the gaseous precursor to the film too far uphill, by a mean 1.6 to 1.9 eV a molecule (47% to 57% of the mean size). Their spread doesn't show this error, and how it's shared among the steps is unknown.", "A random 162 steps were searched again on PET-MAD alone, about three times as hard and from another seed. In rev-vdW-DF2 its top was over 0.1 eV lower (about 14% of a typical barrier) in 24, and that much higher in 11. Only 10 of the lower ones were converged saddles that lead to the products, and those were at most 0.5 eV lower.", "As a test of the program alone, VASP made r²SCAN+rVV10 single points on the same structures for 1099 steps of smaller fragments without spin. Its barriers differed from our DFT code's by a mean 0.004 eV (0.6% of their mean size), and by at most 0.03."], "outcome": "The top is a saddle that was converged on DFT's forces, with a negative curvature along its mode. DFT relaxations from its two sides gave the structures before and after it. Those could stop at 0.05 eV/Å, so either may be a shelf and no true minimum.", "top_above_the_reactants_eV": {"rev-vdW-DF2": 0.76, "r²SCAN+rVV10": 0.86, "optB88-vdW": 0.89, "RPBE": 1.11, "range": "0.35 eV, 39% of their mean size (0.13 eV without RPBE)"}, "top_above_the_free_molecule_eV": {"rev-vdW-DF2": -1.41, "r²SCAN+rVV10": -1.71, "optB88-vdW": -1.35, "RPBE": 0.55, "range": "2.26 eV, 180% of their mean size (0.36 eV without RPBE)", "signs": "differ, but only by RPBE's"}, "reaction_energy_eV": {"rev-vdW-DF2": -0.58, "r²SCAN+rVV10": -0.47, "optB88-vdW": -0.4, "RPBE": 0.21, "range": "0.79 eV, 190% of their mean size (0.18 eV without RPBE)", "signs": "differ, but only by RPBE's"}, "rates": {"about": "By transition-state theory, at kT/h over the highest in free energy of the top and the two sides, with no tunnelling, diffusion or count of equivalent paths. Where two fragments meet, a constant is per site, and is to be multiplied by both coverages. The adsorbate's atoms vibrate harmonically on a rigid slab, with imaginary modes and those under 50 cm⁻¹ raised to that, which understates the entropy of what is loosely bound.", "°C": [200, 300, 400], "forward": {"rev-vdW-DF2_zero_point_change_to_the_top_eV": -0.2, "rev-vdW-DF2_prefactor_over_the_top_at_300_°C_per_s": "2.9e+12", "log10_rate_constant_per_s": {"rev-vdW-DF2": [6.3, 7.5, 8.3], "r²SCAN+rVV10": [5.3, 6.6, 7.6], "optB88-vdW": [5.0, 6.4, 7.4], "RPBE": [2.7, 4.4, 5.7], "range": [3.6, 3.1, 2.6], "range_without_RPBE": [1.3, 1.1, 0.9]}}, "backward": {"rev-vdW-DF2_zero_point_change_to_the_top_eV": -0.01, "rev-vdW-DF2_prefactor_over_the_top_at_300_°C_per_s": "4.7e+13", "log10_rate_constant_per_s": {"rev-vdW-DF2": [-0.7, 1.9, 3.7], "r²SCAN+rVV10": [-0.4, 2.1, 3.9], "optB88-vdW": [-0.1, 2.4, 4.2], "RPBE": [4.1, 5.9, 7.1], "range": [4.8, 4.0, 3.4], "range_without_RPBE": [0.6, 0.5, 0.5]}}, "from_the_gas": {"about": "Of an ideal gas that is trapped at every collision, and then either leaves or takes this step, on 15 sites a nm².", "collisions_per_site_and_s_at_10_Pa": [6500.0, 5900.0, 5500.0], "log10_chance_per_collision": {"rev-vdW-DF2": [0.0, 0.0, 0.0], "r²SCAN+rVV10": [0.0, 0.0, 0.0], "optB88-vdW": [0.0, 0.0, 0.0], "RPBE": [-9.1, -8.2, -7.6], "range": [9.1, 8.2, 7.6], "range_without_RPBE": [0.0, 0.0, 0.0]}}}, "in_rev-vdW-DF2": {"apart": {"NiCp(NO)*": "Ni to 3 Ni; N to 2 Ni; O to 1 Ni", "Ni(cyclo[CCHCHCHCH])(NO)*": "Ni to 3 Ni; C to 1 Ni (×5); N to 3 Ni", "H*": "H to 3 Ni"}, "along_the_path": {"before": {"eV_against_the_top_on_the_structures_mesh": -0.77, "parting_C10–H11_Å": 1.09, "bonded": "Ni to 2 Ni; N to 2 Ni; O to 1 Ni"}, "top": {"eV_against_the_top_on_the_structures_mesh": 0.0, "parting_C10–H11_Å": 1.61, "bonded": "Ni to 3 Ni; C to 1 Ni; H to 1 Ni; N to 2 Ni; O to 1 Ni"}, "after": {"eV_against_the_top_on_the_structures_mesh": -0.6, "parting_C10–H11_Å": 2.7, "bonded": "Ni to 3 Ni; C to 1 Ni; H to 3 Ni; N to 3 Ni; O to 1 Ni"}}, "at_the_top": {"bonds_to_the_slab_Å": {"Ni1–Ni(s)": [2.34, 2.44, 2.74], "C10–Ni(s)": [1.92], "H11–Ni(s)": [1.51], "N12–Ni(s)": [1.86, 1.89], "O13–Ni(s)": [2.01]}, "own_bonds_Å": {"Ni1–C2": 2.18, "Ni1–C4": 2.12, "C2–C4": 1.43, "Ni1–C6": 2.08, "C4–C6": 1.43, "Ni1–C8": 2.11, "C6–C8": 1.43, "Ni1–C10": 2.17, "C2–C10": 1.46, "C8–C10": 1.45, "Ni1–N12": 1.82, "N12–O13": 1.29}, "bader_charge_e": -0.7, "bader_charges_e": {"Ni1": 0.53, "C2": -0.13, "C4": -0.1, "C6": -0.1, "C8": -0.1, "C10": -0.23, "N12": -0.32, "O13": -0.5}, "work_function_eV": {"clean": 5.33, "with_it": 4.38}, "d_band_centre_of_the_bonded_atoms_when_clean_eV": -1.46, "moment_of_the_cell_μB": {"clean": 41.45, "with_it": 39.28}, "largest_move_of_a_slab_atom_Å": 0.2, "wavenumbers_cm-1": "939i 63 85 114 150 169 175 219 260 268 309 333 348 379 432 550 552 574 741 782 800 814 824 868 987 1010 1035 1091 1142 1145 1250 1286 1361 1378 1762 3070 3113 3137 3149", "structure_Å": "Ni1 0.00 0.00 1.95; C2 1.95 0.75 2.57; H3 2.52 1.64 2.29; C4 1.05 0.65 3.67; H5 0.76 1.47 4.32; C6 0.66 -0.72 3.80; H7 0.00 -1.13 4.56; C8 1.30 -1.46 2.76; H9 1.20 -2.54 2.59; C10 2.10 -0.57 1.95; H11 3.59 -0.96 1.49; N12 -1.72 0.35 1.47; O13 -2.76 0.90 1.99; Ni(s) 0.38 -1.05 -0.10; Ni(s) -0.90 1.22 0.04; Ni(s) 1.55 1.21 0.05; Ni(s) 2.80 -0.94 0.20; Ni(s) -2.08 -0.95 0.15; Ni(s) -3.45 1.23 0.13"}}, "doubts": ["Some of these results are doubtful; see the notes after them."], "notes_on_the_results": {"doubts": ["Ni(cyclo[CCHCHCHCH])(NO)* has a ligand that touches its Ni only by another atom than the usual N, which is 2.48 Å away.", "Ni(cyclo[CCHCHCHCH])(NO)* has a ring that lies on the slab, and holds its Ni by only one carbon, so it's well on the way to splitting."]}, "run_times": ["a search for a fragment's poses with the learned potential PET-MAD (77 atoms): 832 s on 16 vCPUs (AMD EPYC).", "a search for a step's saddles with the learned potential PET-MAD (77 atoms): 1,254 s on 16 vCPUs (AMD EPYC).", "rev-vdW-DF2 search for a saddle and its ends in our DFT code, with the learned potential PET-MAD choosing the steps, 2 runs (77 atoms): 1,698 to 2,188 s each on 16 vCPUs (Intel Xeon).", "rev-vdW-DF2 relaxation of a slab in our DFT code (64 atoms): 78 s on 16 vCPUs (AMD EPYC).", "rev-vdW-DF2 single point on a slab in our DFT code, with a search for lower electronic states, 3 runs (64 to 77 atoms): 145 to 188 s each on 16 vCPUs (AMD EPYC, Intel Xeon).", "r²SCAN+rVV10 single point on a slab in our DFT code, with a search for lower electronic states, 2 runs (64 to 77 atoms): 550 to 887 s each on 16 vCPUs (Intel Xeon).", "optB88-vdW single point on a slab in our DFT code, with a search for lower electronic states, 2 runs (64 to 77 atoms): 158 to 627 s each on 16 vCPUs (AMD EPYC, Intel Xeon).", "RPBE single point on a slab in our DFT code, with a search for lower electronic states, 2 runs (64 to 77 atoms): 316 to 339 s each on 16 vCPUs (Intel Xeon).", "searches for saddles and their ends with a learned potential, and not DFT (77 atoms): 17 s on one shared H100.", "rev-vdW-DF2 force constants of an adsorbate by finite differences in our DFT code, 3 runs (77 atoms): 511 to 1,865 s each on 16 vCPUs (AMD EPYC, Intel Xeon)."]}